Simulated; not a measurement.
{"formula": "Ba6Mo3O14", "space_group": "P3", "property": "band gap", "method": {"name": "HSE06, without phonons or spin–orbit coupling", "program": "dft", "known_error": "In our one test on a magnet of a 4d or 5d metal HSE06's gap was about 2 eV wider than the measured one, and in 44 magnetic insulators of 3d metals it missed by 0.7 eV on average."}, "notes": ["Whether the gap is direct is judged in the zone of the magnetic cell, which is twice as large as the crystal's primitive cell and folds its bands.", "An atomic sphere holds only a third to three quarters of a 4d or 5d ion's spin.", "The remaining notes are on the crystal's structure and ground state.", "The gap in r²SCAN+U may be too narrow, but a U on Mo or W can also open a gap in a crystal that is really a metal.", "r²SCAN+U can choose the wrong magnetic order, or give one to a crystal that really has none."], "caution": "Some of these results are doubtful; see the notes after them.", "values": {"band_gap_eV": 1.38, "gap_type": "indirect, but nearly direct", "least_direct_gap_eV": 1.4, "sizes_of_the_largest_moments_within_atomic_spheres_μB": {"Mo": 1.06}}, "structure": {"cell": {"a": 9.785, "c": 5.069}, "sites": [["Ba", "3d", 0.0044, 0.4311, 0], ["Ba", "3d", 0.3286, 0.2318, 0.5406], ["Mo", "1a", 0, 0, 0.0935], ["Mo", "1b", "1/3", "2/3", 0.5609], ["Mo", "1c", "2/3", "1/3", 0.2672], ["O", "1a", 0, 0, 0.7437], ["O", "1b", "1/3", "2/3", 0.2118], ["O", "3d", 0.0596, 0.1917, 0.213], ["O", "3d", 0.2009, 0.7246, 0.685], ["O", "3d", 0.4618, 0.2742, 0.0511], ["O", "3d", 0.523, 0.1281, 0.4827]], "relaxed_in": "r²SCAN+U (U = 2.7 eV on Mo)", "starting_structure": "a calculated one from the Alexandria database"}, "ground_state": {"method": "r²SCAN+U", "program": "dft", "energy_above_hull_meV_per_atom": 94, "band_gap_eV": 1.12, "magnetic_order": "antiferromagnetic", "kind_of_order_is_decided_in_this_method": false}, "notes_on_the_results": {"notes": ["HSE06 can hold up moments and open a false gap in a compound of a 4d or 5d metal that is really a metal, as many ruthenates and molybdates are.", "The remaining notes are on the crystal's structure and ground state.", "Started from a learned potential's guess instead, DFT relaxes the crystal into another form, with space group P1 and 18.38 Å³ per atom, which is 5 meV per atom lower."]}, "run_times": {"this_property": ["HSE06 single point with band energies, 2 runs (46 atoms, 12 k-points, bands at 4 k-points, spin-polarised): 7.8 min each on 32 vCPUs (AMD EPYC).", "PBEsol+U single point, 2 runs (46 atoms, 3 k-points, spin-polarised): 32 to 33 s each on 4 vCPUs (AMD EPYC).", "PBEsol+U search for the lowest filling of the orbitals (46 atoms, 3 k-points, spin-polarised, light settings): 90 s on 4 vCPUs (AMD EPYC).", "Together these used 8.5 vCPU-hours."]}}